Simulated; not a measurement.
{"formula": "BaFePuO6", "space_group": "P-31c", "property": "magnetic ground state among collinear orders", "method": {"name": "r²SCAN+U (U = 2.5 eV on Fe)", "program": "dft", "known_error": "On oxides and halides with a U in our tests, it told rightly whether a magnet has a net moment or is an antiferromagnet in 158 of 184, missed measured ordered moments by 0.3 μB on average, and gave an order to 10 of 11 that really have none."}, "notes": ["The moments are spins alone, and a site's is that within a sphere whose radius is about 0.4 of its atom's shortest bond.", "The values with spin–orbit coupling rest on a further run, with no atom moved and the spins started along c. All the others leave it out. A small change in an actinide's spin doesn't show that the coupling matters little.", "A partly filled 5f shell has several states in r²SCAN, and a calculation can end in one that is up to 0.1 eV per atom above the lowest, with another gap and another ranking of the magnetic orders.", "The moments on plutonium are the spins alone, without the orbital moment, which opposes the spin and is usually as large or larger. The real moments on plutonium, and their order, may be quite different, or they may vanish.", "r²SCAN puts the filled 5f levels of plutonium too high and the empty ones too low, so the real gap may be much wider than r²SCAN's, as it was by 1.5 to 2 eV in our tests of three dioxides.", "With spin–orbit coupling a gap in r²SCAN+U is usually too narrow, so it needn't be nearer the real one than the gap without."], "caution": "Some of these results are doubtful; see the notes after them.", "structure": {"cell": {"a": 5.36, "c": 11.553}, "sites": [["Ba", "2b", 0, 0, 0], ["Fe", "2c", "1/3", "2/3", 0.25], ["Pu", "2d", "2/3", "1/3", 0.25], ["O", "12i", 0.0044, 0.3775, 0.6544]], "relaxed_in": "r²SCAN+U (U = 2.5 eV on Fe)", "starting_structure": "a calculated one from the Alexandria database"}, "values": {"magnetic_order": "ferromagnetic", "kind_of_order_is_decided_in_this_method": false, "net_moment_μB_per_formula_unit": 6.0, "magnetisation_T": 0.49, "site_moments_μB": {"Fe": 3.96, "Pu": 1.21, "O": 0.05}, "with_spin_orbit": {"sizes_of_spin_moments_μB": {"Fe": 3.96, "Pu": 1.1}, "net_spin_moment_μB_per_formula_unit": 5.95}, "without_it_on_the_same_k_points": {"sizes_of_spin_moments_μB": {"Fe": 3.96, "Pu": 1.21}, "net_spin_moment_μB_per_formula_unit": 6.0}, "list_of_orders": [{"order": "spins opposed in none of the Fe–Pu pairs at 3.09 Å and all at 5.78 Å", "energy_meV_per_magnetic_atom": 0.0}, {"order": "spins opposed in none of the Fe–Pu pairs at 3.09 Å and half at 5.78 Å", "energy_meV_per_magnetic_atom": 0.0}, {"order": "parallel spins", "energy_meV_per_magnetic_atom": 0}, {"order": "spins opposed in 1/3 of the Fe–Pu pairs at 3.09 Å and none at 5.78 Å", "energy_meV_per_magnetic_atom": 0.8}, {"order": "spins opposed in all of the Fe–Pu pairs at 3.09 Å and none at 5.78 Å", "energy_meV_per_magnetic_atom": 6.0}, {"order": "Fe opposed to Pu (spins opposed in all of the Fe–Pu pairs at 3.09 Å and all at 5.78 Å)", "energy_meV_per_magnetic_atom": 6.3}]}, "ground_state": {"method": "r²SCAN+U", "program": "dft", "energy_above_hull_meV_per_atom": 80}, "notes_on_the_results": {"notes": ["By their coarse meshes of k-points, the list's energies can be several meV off.", "The magnetic order is undecided, since the lowest states are too close to rank with confidence. One of them has opposed spins and no net moment, and the values are for another.", "This is the lowest state found from 13 collinear starts. The list's distances and energies, per Fe or Pu atom, are from rougher runs with fewer k-points, on the structure relaxed from parallel spins. With the full k-points, and relaxed only where that promised a gain, the best other state lies within 0.1 meV per Fe or Pu atom of it. The gap depends on the order: in r²SCAN+U and on the same k-points, another state, with opposed spins and no net moment, has a gap that is 0.07 eV wider. In the rougher runs, an opposed order at +0.8 meV per Fe or Pu atom has a gap in r²SCAN+U that is 0.14 eV wider than parallel spins'. The list leaves out further states, from +0.9 up."]}}